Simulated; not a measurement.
{"formula": "Cr7TiO12", "space_group": "P1", "property": "magnetic ordering temperature, exchange couplings and magnons", "method": {"name": "r²SCAN linear response, with a classical Monte Carlo", "program": "The DFT code and UppASD 6.0.2"}, "notes": ["The spins are turned slightly, with all the electrons free to relax, and the energy is mapped on E = −Σ J e·e over pairs of unit vectors, so a positive J favours parallel spins.", "In a ferrimagnet the Curie–Weiss temperature describes only the susceptibility far above the transition, and says little about the transition itself.", "The response leaves out the U with which the crystal was relaxed.", "The Curie–Weiss temperature is much rougher than an ordering temperature, and can have the wrong sign where couplings compete.", "A coupling's neighbours are the number of such pairs that an atom of its first site has, on average.", "An element's sites are numbered as they come in the structure.", "The remaining notes are on the crystal's structure and ground state.", "In our tests on oxides, the gap in r²SCAN with a U missed measured ones by 0.5 eV on average, and was about as often too wide as too narrow.", "r²SCAN+U can choose the wrong magnetic order, or give one to a crystal that really has none."], "caution": "Some of these results are doubtful; see the notes after them.", "values": {"curie_temperature_K": 206, "mean_field_temperature_K": 329, "curie_weiss_temperature_K": -164, "model_keeps_the_order": true, "magnon_bandwidth_meV": 230, "spin_wave_stiffness_meV_Å2": 828, "exchange_stiffness_pJ_per_m": 3.4, "mean_spins_with_what_they_induce_μB": {"Cr1": 2.8, "Cr2": 2.85, "Cr3": 2.88, "Cr4": 2.91, "Cr5": 2.87, "Cr6": 2.87, "Cr7": 2.87, "Ti": 0.74}, "chief_couplings": [{"pair": "Cr5–Cr7", "distance_Å": 2.65, "neighbours": 1, "spins": "opposed", "J_meV": -24.0}, {"pair": "Cr1–Cr3", "distance_Å": 2.67, "neighbours": 1, "spins": "opposed", "J_meV": -17.5}, {"pair": "Cr4–Cr6", "distance_Å": 2.68, "neighbours": 1, "spins": "opposed", "J_meV": -21.0}, {"pair": "Cr2–Ti", "distance_Å": 2.73, "neighbours": 1, "spins": "opposed", "J_meV": -13.6}, {"pair": "Cr2–Cr3", "distance_Å": 2.89, "neighbours": 1, "spins": "opposed", "J_meV": -16.1}, {"pair": "Cr5–Cr6", "distance_Å": 2.89, "neighbours": 1, "spins": "opposed", "J_meV": -16.5}, {"pair": "Cr1–Ti", "distance_Å": 2.9, "neighbours": 1, "spins": "opposed", "J_meV": -47.8}, {"pair": "Cr2–Cr4", "distance_Å": 2.9, "neighbours": 2, "spins": "opposed", "J_meV": -15.0}, {"pair": "Cr1–Cr5", "distance_Å": 2.9, "neighbours": 2, "spins": "opposed", "J_meV": -16.0}, {"pair": "Cr3–Cr7", "distance_Å": 2.91, "neighbours": 1, "spins": "opposed", "J_meV": -13.9}, {"pair": "Cr3–Cr7", "distance_Å": 2.91, "neighbours": 1, "spins": "opposed", "J_meV": -10.4}, {"pair": "Cr4–Ti", "distance_Å": 3.67, "neighbours": 1, "spins": "parallel", "J_meV": 19.0}]}, "structure": {"cell": {"a": 4.989, "b": 5.392, "c": 7.365, "alpha": 96.07, "beta": 90.32, "gamma": 89.75}, "sites": [["Cr", "1a", 0, 0, 0], ["Cr", "1a", -0.0031, 0.0021, 0.5013], ["Cr", "1a", -0.0023, 0.3894, 0.8035], ["Cr", "1a", 0.4969, 0.8925, 0.3081], ["Cr", "1a", 0.4992, 0.8928, 0.8061], ["Cr", "1a", 0.4969, 0.5022, 0.5052], ["Cr", "1a", 0.4992, 0.5024, 0.9975], ["Ti", "1a", -0.0061, 0.3968, 0.2977], ["O", "1a", 0.1597, 0.3455, 0.0487], ["O", "1a", 0.1511, 0.0426, 0.7494], ["O", "1a", 0.1974, 0.7013, 0.4055], ["O", "1a", 0.3021, 0.1981, 0.4046], ["O", "1a", 0.3452, 0.5451, 0.7507], ["O", "1a", 0.3472, 0.8487, 0.0558], ["O", "1a", 0.652, 0.8481, 0.5572], ["O", "1a", 0.6459, 0.543, 0.2518], ["O", "1a", 0.6945, 0.1965, 0.9031], ["O", "1a", 0.8049, 0.6957, 0.903], ["O", "1a", 0.8412, 0.3464, 0.5589], ["O", "1a", 0.8473, 0.0327, 0.2482]], "relaxed_in": "r²SCAN+U (U = 1 eV on Cr and 1.4 eV on Ti)", "starting_structure": "a calculated one from the Materials Project"}, "ground_state": {"method": "r²SCAN+U", "program": "dft", "energy_above_hull_meV_per_atom": 11, "magnetic_order": "ferrimagnetic"}, "notes_on_the_results": {"notes": ["In this calculation it is an insulator, with a gap of 0.34 eV. That is judged on a k-mesh, between whose points so narrow a gap may close.", "All of one atom's couplings add up to: Cr1 +115, Cr2 +79.6, Cr3 +72.4, Cr4 +87.3, Cr5 +90.5, Cr6 +52.9, Cr7 +62.1, Ti +84.7 meV. In such a sum each counts as positive where it favours this order. The model fades them out between 7 and 14 Å, and each sum is of the faded ones, though the chief couplings are given whole. Couplings that aren't listed change these sums markedly. In the model, parallel spins lie 62 meV per spin above this order, with the structure held.", "In the model this order is stable against every small turn, so no spiral, canting or other order lies lower.", "The magnons are from linear spin-wave theory without anisotropy. Their stiffness is the geometric mean of three principal values that run from 610 to 1100 meV Å².", "The response is on a k-mesh of 144 points, with a smearing of 0.05 eV.", "With the same couplings, quantum spins that all had one S would have mean-field and Curie–Weiss temperatures (S + 1)/S times as large as these classical ones. But the model's moments differ in size, and if the real spins do too, no such factor holds.", "For Cr, Mn, Fe and Ni, r²SCAN's couplings are usually too strong (judging by Alaei et al., arXiv:2504.15764). Classical spins order too low, which partly hides that in the temperature.", "The remaining notes are on the crystal's structure and ground state.", "The lowest calculated mixture of competing phases rests on the fitted energy of Cr, with which that metal's compounds are usually off by 0.1 eV for each of its atoms, and seldom by over 0.3. Alloys and other metal-rich compounds of Cr are left out in r²SCAN+U, and one of them might lower the mixture."]}, "run_times": {"this_property": ["r²SCAN single point (20 atoms, 72 k-points, spin-polarised, light settings): 22 s on 16 vCPUs (AMD EPYC).", "r²SCAN single point with exchange couplings (20 atoms, 144 k-points, spin-polarised): 30 min on 16 vCPUs (Intel Xeon).", "UppASD, classical Heisenberg Monte Carlo temperature scan with the model's ground state and spin waves (8 spins and 1,918 couplings per cell, supercells of some thousands of spins): 4.8 min on 2 vCPUs (AMD EPYC).", "Together these used 8.4 vCPU-hours."]}}